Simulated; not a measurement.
{"formula": "MgNiCo5O12", "space_group": "P1", "property": "effective masses", "method": {"name": "r²SCAN+U+rVV10 without spin–orbit coupling or phonons, as the bare bands' conductivity masses, averaged over each edge's carriers at 300 K", "program": "The DFT code and BoltzTraP2 26.3.1"}, "notes": ["A carrier's mass is the harmonic mean over directions.", "The distance to the next band is the least at one k-point, among the states within 0.1 eV of the edge.", "The moments are held in their order, which a real crystal may have lost at 300 K. Another order, even of nearly the same energy, can halve or double a heavy mass.", "Values are capped at 50 mₑ. A heavier mass is only rough, and the interpolation's noise can make it far too light.", "The calculated cell is nearly 6 copies of a smaller one. That folds the bands, so the next band can be the same one, brought from another wavevector.", "These masses can depend strongly on the U, and with the same U two codes differed by a quarter in one of our tests. Real carriers in such a crystal may hop as small polarons, which are left out.", "The remaining notes are on the crystal's structure and ground state.", "In our tests on oxides, the gap in r²SCAN with a U missed measured ones by 0.5 eV on average, and was about as often too wide as too narrow.", "r²SCAN+U+rVV10 can choose the wrong magnetic order, or give one to a crystal that really has none."], "caution": "Some of these results are doubtful; see the notes after them.", "values": {"electron_mass_mₑ": 20, "electron_masses_by_direction_mₑ": {"at 15° from the normal to the bc plane": 12, "at 12° from b": 17, "normal to the ab plane": "over 50"}, "electron_mass_within_layers_mₑ": 14, "electron_density_of_states_mass_mₑ": 13, "effective_density_of_conduction_states_at_300_K_per_cm3": 1.2e+21, "distance_to_the_next_conduction_band_of_its_spin_eV": 0.07, "hole_mass_mₑ": 9.1, "hole_masses_by_direction_mₑ": {"at 9° from the normal to the bc plane": 3.8, "at 10° from b": 20, "at 10° from the normal to the ab plane": "over 50"}, "hole_mass_within_layers_mₑ": 6.4, "hole_density_of_states_mass_mₑ": 12, "effective_density_of_valence_states_at_300_K_per_cm3": 1e+21, "distance_to_the_next_valence_band_of_its_spin_eV": 0.03}, "structure": {"cell": {"a": 4.825, "b": 4.826, "c": 9.331, "alpha": 85.14, "beta": 80.11, "gamma": 60}, "sites": [["Mg", "1a", 0.0889, -0.1592, 0.0021], ["Ni", "1a", 0.1809, 0.8394, 0.7259], ["Co", "1a", 0.0018, 0.1722, 0.2628], ["Co", "1a", 0.3357, 0.5032, 0.2659], ["Co", "1a", 0.5101, 0.1728, 0.7386], ["Co", "1a", 0.6658, 0.8381, 0.2659], ["Co", "1a", 0.844, 0.5061, 0.7367], ["O", "1a", 0.0385, 0.5167, 0.1531], ["O", "1a", -0.0322, 0.8362, 0.3649], ["O", "1a", 0.1394, 0.1588, 0.8436], ["O", "1a", 0.2085, 0.4998, 0.6334], ["O", "1a", 0.3656, 0.8333, 0.1539], ["O", "1a", 0.305, 0.1706, 0.3638], ["O", "1a", 0.4608, 0.5231, 0.8434], ["O", "1a", 0.5546, 0.8357, 0.6334], ["O", "1a", 0.6312, 0.5076, 0.3638], ["O", "1a", 0.7107, 0.1606, 0.1539], ["O", "1a", 0.8726, 0.1817, 0.6331], ["O", "1a", 0.8252, 0.8373, 0.8434]], "relaxed_in": "r²SCAN+U+rVV10 (U = 2.4 eV on Ni and 2.3 eV on Co)", "starting_structure": "a calculated one from the Materials Project"}, "ground_state": {"method": "r²SCAN+U+rVV10", "program": "dft", "energy_above_hull_meV_per_atom": 136, "magnetic_order": "antiferromagnetic"}, "notes_on_the_results": {"notes": ["Electrons: 11.6 mₑ at 15° from the normal to the bc plane, 16.7 at 12° from b and 430 normal to the ab plane, with a harmonic mean of 20.2. Within the layers the mass runs from 11.6 mₑ at 15° from the normal to the bc plane to 16.7 at 12° from b, with a harmonic mean of 13.7. Their density-of-states mass, with all bands and valleys, is 13.4 mₑ. At the edge's own wavevector, the next band of its spin lies 0.12 eV higher. Among the states within 0.1 eV of the edge, that vertical distance falls to about 0.07 eV.", "Holes: 3.80 mₑ at 9° from the normal to the bc plane, 20.3 at 10° from b and 58 at 10° from the normal to the ab plane, with a harmonic mean of 9.09. Within the layers the mass runs from 3.80 mₑ at 9° from the normal to the bc plane to 20.6 at 2° from b, with a harmonic mean of 6.42. Their density-of-states mass, with all bands and valleys, is 11.7 mₑ. At the edge's own wavevector, the next band of its spin lies 0.17 eV lower. Among the states within 0.1 eV of the edge, that vertical distance falls to about 0.03 eV.", "The gap of these bands, 1.47 eV, is well under HSE06's, 2.51, but HSE06 can overstate the gaps of such compounds, so either may be the nearer.", "The remaining notes are on the crystal's structure and ground state.", "The crystal's relaxation moved far from the starting structure.", "The crystal's structure is within 0.1 Å of space group Cm."], "on_the_method": {"known_error": "We have no test on magnets or on bands as narrow as its electrons' and holes', whose masses depend strongly on the functional and the U, and whose real carriers often hop as small polarons."}}, "run_times": {"this_property": ["r²SCAN+U+rVV10 single point with band energies, 8 runs (38 atoms, 112 k-points, spin-polarised): from 2.2 min (bands at 2 k-points) to 7.7 min (bands at 146 k-points) on 16 vCPUs, summing to 33 min.", "BoltzTraP2, band interpolation and Boltzmann transport (38 atoms, 30 bands, 327 irreducible k-points): 8 s on 4 vCPUs (AMD EPYC).", "Together these used 8.8 vCPU-hours."]}}